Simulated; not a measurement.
{"formula": "MgGeO3", "space_group": "Pbca", "property": "point defect", "of": {"defect": "interstitial H"}, "method": {"name": "r²SCAN supercell at one k-point, searched from several starting structures in PBEsol, corrected for its size, and set against HSE06's band edges", "program": "VASP 6.6.1, with our DFT code for the band edges and the permittivity, and pydefect 0.10.1 for the correction", "known_error": "Hydrogen's levels were 0.07 eV from measured ones on average in eight semiconductors, though in wide gaps it came out deep where a shallow state is also seen; formation energies were 0.5 eV off for Schottky and Frenkel pairs, nearly all in halides, and a like calculation of neutral oxygen vacancies was 0.8 eV off."}, "notes": ["Charges from +1 to −1 were calculated, in a supercell of 160 atoms whose images lie 10.4 Å apart. There, at one mean-value k-point, away from Γ, VASP relaxed eleven defect structures with PBEsol, and then, with r²SCAN, the best at each charge that the defect held. A relaxation stops, often at its first step in the second functional, once it is predicted to gain under 4 meV more in the first or 8 meV in the second, and that gain is counted. One that runs out of steps may have up to 50 meV left. The size correction (after Kumagai and Oba) uses a static permittivity of 7.6 to 8.0 by axis.", "Only its likeliest places were calculated, so a lower one may have been missed. Only the nearest neighbours are listed, so longer bonds may be left out. HSE06 often makes so wide a gap too narrow, by a few tenths of an eV or, in the widest, by over 2 eV, so levels may lie further from one edge or both than is given, and one just inside the true gap may be missed. The edges' error also passes into the formation energies of charged states, and of those with a shallow or localised carrier.", "The remaining notes are on the crystal's structure and ground state.", "A real form can lie above another if it is made at high pressure or temperature. DFT can also misrank two forms, as r²SCAN puts rutile above anatase, and hcp Co above bcc.", "The gap in r²SCAN is typically 20 to 30% too narrow, by our tests."], "caution": "Some of these results are doubtful; see the notes after them.", "values": {"host_band_gap_eV": 4.99, "stable_charges": [1, -1], "transition_levels": [{"charges": "+1/-1", "above_valence_band_eV": 4.22, "below_conduction_band_eV": 0.77}], "formation_energy_with_fermi_level_at_valence_band_top_eV": {"+1": -2.32, "-1": 6.12}, "formation_energy_with_fermi_level_in_mid_gap_eV": 0.18, "growth_for_these_energies": {"favours_the_defect": "most", "chemical_potentials_from_elements_at_0_K_eV": {"H": -0.71}, "in_equilibrium_with": ["H₂ gas at 1000 K and 1 bar"]}}, "structure": {"cell": {"a": 5.344, "b": 18.852, "c": 8.947}, "sites": [["Mg", "8c", 0.1506, 0.1233, 0.1569], ["Mg", "8c", 0.1583, 0.1222, 0.5115], ["Ge", "8c", 0.0406, 0.7293, 0.6547], ["Ge", "8c", 0.1939, 0.0278, 0.8398], ["O", "8c", 0.0195, 0.6791, 0.1596], ["O", "8c", 0.0335, 0.6871, 0.4853], ["O", "8c", 0.1283, 0.5557, 0.678], ["O", "8c", 0.1616, 0.1931, 0.7085], ["O", "8c", 0.1696, 0.5696, 0.988], ["O", "8c", 0.184, 0.5647, 0.3379]], "relaxed_in": "r²SCAN", "starting_structure": "a calculated one from the Materials Project"}, "ground_state": {"method": "r²SCAN", "program": "our DFT code", "energy_above_hull_meV_per_atom": 6, "magnetic_order": "none"}, "notes_on_the_results": {"notes": ["Aligned by the mean electrostatic potential, HSE06's valence-band top lies 0.84 eV below r²SCAN's, and its conduction-band bottom 0.31 eV above r²SCAN's, whose gap is 3.84 eV with the supercell's settings. Unless it is said below, a deep level stays put while those edges move, so its depth changes by that edge's shift.", "The level (+1/−1) takes more than one electron at once (negative U), and there the charge 0 lies 0.15 eV higher with its electron self-trapped (and its self-interaction taken out).", "At a charge of +1, it has 1 O at 1.02 Å. At a charge of −1, it has 1 Ge at 1.55 Å.", "The following capture's numbers are only for information, and aren't settled, since one of its two states is never stable. At a charge of 0 the defect can capture a hole from the valence-band top, which frees 4.38 eV. The atoms then move, by 3.8 amu^½ Å in mass-weighted distance, and give 1.99 eV to phonons, so the emission peaks at 2.39 eV. Of that relaxation, 0.24 eV is the correction for the cell's size, mostly for the ions' polarisation beyond it. The motion and its forces are only those within the cell. By the forces that set off that motion, the phonons' mean energy is 62 meV, and so the Huang–Rhys factor is 32. That makes the band 0.83 eV wide at half its height in the cold, and 0.90 eV at 300 K. The two states' parabolas cross 0.72 eV up, which is the classical barrier to capture without light. Any error in HSE06's gap passes into these energies. This capture is at the level (+1/0), 4.38 eV above the valence-band top and 0.62 eV below the conduction-band bottom. That isn't among the levels above, since the state at a charge of 0 misses being stable by 0.15 eV where it comes nearest. In that state the electron traps itself. 34% of its orbital is on one Ge, with 46% in all on three O nearby. The Ge's 4 bonds to O, of 1.73 to 1.82 Å, lengthen by between 0.07 and 0.18 Å. The Ge moves 0.29 Å relative to those neighbours.", "With the Fermi level at the valence-band top, the formation energy is 2.06 eV at a charge of 0. By these runs that charge is never stable.", "H₂ is taken as no richer than at 1000 K and 1 bar, and all else is at 0 K. Steam and hydrogen's other gaseous compounds are counted only as solids at 0 K, so in a crystal that hydrogen reduces easily the true formation energy is higher. With the Fermi level less than 2.32 eV above the valence-band top its energy is below zero, so it would form until it had pushed the Fermi level back.", "The remaining notes are on the crystal's structure and ground state.", "The crystal lies 6 meV per atom above another structure of this formula, a measured one (COD 9000963) in space group C2/c."]}, "run_times": {"this_property": ["Our DFT code, r²SCAN single point (80 atoms, 12 k-points): 13 s on 16 vCPUs (AMD EPYC).", "Our DFT code, HSE06 single point (80 atoms, 8 k-points): 3.9 min on 32 vCPUs (AMD EPYC).", "Our DFT code, r²SCAN single point with band energies (80 atoms, 24 k-points, bands at 4 k-points): 32 s on 16 vCPUs (AMD EPYC).", "Our DFT code, r²SCAN DFPT Γ-point phonons, permittivity and Born charges with their ground state (80 atoms, 12 k-points, further k-points of its own for the field's response): 18 min on 16 vCPUs (Intel Xeon).", "pydefect, finite-size charge corrections, 18 runs: 2 to 5 s each on 4 vCPUs, summing to 52 s.", "Its runs, timed or not, include those on the perfect crystal, and any on an element, but not those behind its hull of competing phases."]}}